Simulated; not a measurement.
{"formula": "Li7PaSe6", "space_group": "R3", "property": "relaxed structure and formation energy", "method": {"name": "r²SCAN", "program": "dft", "known_error": "On compounds of Pa to Cm in our tests, with or without rVV10, it missed over 50 measured formation enthalpies by 0.07 to 0.08 eV per atom and 147 volumes by 2.2% on average. Its competing phases and elements may have used any of our builds. Put on one zero, their energies agreed within 0.13 meV per atom in nine of ten, but about one magnetic run in fifty ended in another state."}, "notes": ["A learned potential took the relaxation's first steps, and DFT finished it. No distortion of lower symmetry was looked for, except any that an order of spins or orbitals brings, so the crystal may be unstable against one.", "The values with spin–orbit coupling rest on a further run, with no atom moved. All the others leave it out. With Pa to Cm we haven't tested the coupling's effect on the formation energy against measurement, and it can differ much between functionals and between programs.", "The hull is built from a list of measured and predicted phases of these elements, in the same method. Most of those were relaxed by a learned potential and then loosely by DFT, which in a few left the potential's cell as it was.", "In our tests the cohesive energies of Th to Cm missed by up to 1 eV per atom.", "A label such as Li1 counts that element's sites, in the structure's order.", "The formation energy is relative to bcc Li, tetragonal Pa and trigonal Se.", "Our list of phases has no other structure of this formula, so none was compared.", "Few compounds of Pa have been made, so a missing competing phase is likelier than usual.", "Protactinium has no stable isotope, so this crystal is radioactive.", "The gap in r²SCAN is typically 20 to 30% too narrow, by our tests.", "With spin–orbit coupling a gap in r²SCAN is usually too narrow, so it needn't be nearer the real one than the gap without."], "values": {"formation_energy_eV_per_atom": -1.463, "energy_above_hull_meV_per_atom": 19, "cohesive_energy_eV_per_atom": 3.79, "band_gap_eV": 1.97, "gap_is_direct": true, "least_direct_gap_eV": 1.97, "density_g_per_cm3": 4.14, "volume_Å3_per_atom": 21.57, "magnetic_order": "none", "formation_energy_with_spin_orbit_eV_per_atom": -1.468, "band_gap_with_spin_orbit_eV": 1.76, "least_direct_gap_with_spin_orbit_eV": 1.76, "dimensions_of_bonding": 3, "is_polar": true, "nearest_neighbours_Å": {"Li–Se": 2.52, "Pa–Se": 2.77}, "neighbours": {"Li1": "6 Se (3 at 2.81 and 3 at 3.00 Å) [LiSe₆ octahedron, angles 82 to 94°]", "Li2": "4 Se (1 at 2.55, 2 at 2.57 and 1 at 2.62 Å) [LiSe₄ tetrahedron, angles 101 to 128°]", "Li3": "4 Se at 2.52 to 2.62 Å [LiSe₄ tetrahedron, angles 99 to 121°]", "Pa": "6 Se (3 at 2.77 and 3 at 2.79 Å) [PaSe₆ octahedron, angles 87 to 93°]", "Se1": "5 Li (4 at 2.52 to 2.62 and 1 at 3.00 Å) and 1 Pa at 2.77 Å", "Se2": "5 Li at 2.55 to 2.81 Å and 1 Pa at 2.79 Å"}, "shortest_distances_of_other_pairs_Å": {"Li–Li": 3.02, "Li–Pa": 3.49}, "lowest_mixture_of_other_formulas": [{"formula": "Li3PaSe4", "space_group": "P2/c", "share_of_atoms": 0.571, "formation_energy_eV_per_atom": -1.523, "structure_is_from": "Alexandria"}, {"formula": "Li2Se", "space_group": "Fm-3m", "share_of_atoms": 0.429, "formation_energy_eV_per_atom": -1.429, "structure_is_from": "the Materials Project"}], "energy_above_that_mixture_meV_per_atom": 19}, "structure": {"cell": {"a": 7.285, "c": 19.712}, "sites": [["Li", "3a", 0, 0, 0], ["Li", "9b", 0.0038, 0.7035, 0.5521], ["Li", "9b", 0.0078, 0.3637, 0.4571], ["Pa", "3a", 0, 0, 0.338], ["Se", "9b", 0.0279, 0.6757, 0.0861], ["Se", "9b", 0.034, 0.3405, 0.9232]], "relaxed_in": "r²SCAN", "before_relaxation": {"source": "a calculated one from the Alexandria database", "space_group": "R3", "cell": {"a": 7.327, "c": 19.749}, "sites": [["Li", "3a", 0, 0, 0], ["Li", "9b", 0.0035, 0.7024, 0.552], ["Li", "9b", 0.0079, 0.3627, 0.4567], ["Pa", "3a", 0, 0, 0.3378], ["Se", "9b", 0.0276, 0.6758, 0.0855], ["Se", "9b", 0.0337, 0.3403, 0.9233]]}}, "notes_on_the_results": {"notes": ["Through its 6 Se, Li1 shares edges with 6 Li and 3 Pa, and corners with 12 Li (Li–Se–Li 121 to 159°). Through their 4 Se, Li2 and Li3 each share edges with 4 Li and 1 Pa, and corners with 8 Li (Li–Se–Li 95 to 159°) and 2 Pa. Through its 6 Se, Pa shares edges with 9 Li, and corners with 12 Li.", "No moments survive from a start with parallel spins.", "The band gap is direct, at a point near k = (0.18, −0.07, 0.67). The conduction bands are as low at the zone-boundary point k = (0, 0.5, 1), to within 0.01 eV. Here k is in the reciprocal axes of the conventional cell."]}, "run_times": {"relaxation_and_ground_state": ["The learned potential PET-MAD, first guess at the structure, which DFT may not use (14 atoms): 9 s on 4 vCPUs (AMD EPYC).", "r²SCAN single point, 3 runs (14 atoms): from 11 s (25 k-points) to 27 s (5×5×5 k-mesh) on 4 vCPUs (Intel Xeon), summing to 63 s.", "r²SCAN relaxation (14 atoms, 50 k-points, 5 steps): 10 s on 16 vCPUs (Intel Xeon).", "r²SCAN single point with band energies, 3 runs (14 atoms, 50 k-points): from 8 s (bands at 49 k-points) to 12 s (bands at 42 k-points) on 16 vCPUs, summing to 28 s.", "r²SCAN+SOC single point with band energies, 2 runs (14 atoms, 25 k-points): 8 s (bands at 9 k-points) and 17 s (with a search for the band edges over many further k-points) on 16 vCPUs (AMD EPYC).", "Together these used 22 vCPU-minutes."]}}